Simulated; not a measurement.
{"formula": "Sr2InN2", "space_group": "Cmce", "property": "electric field gradients and quadrupole couplings", "method": {"name": "r²SCAN", "program": "dft", "known_error": "In our tests on 74 crystals, none a known magnet or with a U, 83 quadrupole couplings lay typically 10% from the measured ones, but small ones can be far off, and in four salts with nearly degenerate d orbitals Fe's Mössbauer splittings were mostly 1.6 to 3 times too large."}, "notes": ["The gradients are for atoms at rest. Vzz is the tensor's principal value of largest size. A coupling is the size of eQVzz/h, for the isotope's tabulated quadrupole moment Q (Stone, IAEA, INDC(NDS)-0833, 2021). A site's number counts its element's sites in the structure's order.", "Spin–orbit coupling is left out, which can move the gradients at and beside In. In our tests it moved some heavy elements' by next to nothing, and Bi's in Bi₂Se₃ by over half.", "The gradients are those of the magnetic state, whose order, uneven filling of the orbitals or slight distortion can give a site a gradient or an asymmetry that the structure's symmetry forbids. Where it makes a site's atoms differ, the largest is given. An NQR line leaves out the hyperfine field of that order, which would split it."], "caution": "Some of these results are doubtful; see the notes after them.", "values": {"sites": {"Sr1": {"Vzz_1e21_V_per_m2": 7.18, "asymmetry": 0.49, "isotope": "87Sr", "quadrupole_coupling_size_MHz": 52.9, "highest_NQR_line_MHz": 8.65}, "Sr2": {"Vzz_1e21_V_per_m2": 6.35, "asymmetry": 0.96, "isotope": "87Sr", "quadrupole_coupling_size_MHz": 46.8, "highest_NQR_line_MHz": 7.19}, "In": {"Vzz_1e21_V_per_m2": 20.1, "asymmetry": 0.95, "Vzz_axis": "along a", "isotope": "115In", "quadrupole_coupling_size_MHz": 376, "highest_NQR_line_MHz": 57.8}, "N1": {"Vzz_1e21_V_per_m2": 4.74, "asymmetry": 0.2, "isotope": "14N", "quadrupole_coupling_size_MHz": 2.34, "highest_NQR_line_MHz": 1.88}, "N2": {"Vzz_1e21_V_per_m2": 5.05, "asymmetry": 0.11, "isotope": "14N", "quadrupole_coupling_size_MHz": 2.49, "highest_NQR_line_MHz": 1.94}}}, "structure": {"cell": {"a": 5.355, "b": 11.945, "c": 12.751}, "sites": [["Sr", "8f", 0, 0.0377, 0.142], ["Sr", "8f", 0, 0.1405, 0.5502], ["In", "8f", 0, 0.2368, 0.3212], ["N", "8f", 0, 0.0631, 0.3601], ["N", "8f", 0, 0.1546, 0.9499]], "relaxed_in": "r²SCAN", "starting_structure": "a calculated one from the Materials Project"}, "ground_state": {"method": "r²SCAN", "program": "dft", "energy_above_hull_meV_per_atom": 88, "magnetic_order": "ferromagnetic", "kind_of_order_is_decided_in_this_method": false}, "notes_on_the_results": {"notes": ["By Löwdin's projections, In's p orbital along the axis of Vzz holds 0.58 electrons, and the two across it 0.57 each on average. These counts move charge from anions to cations, so they compare only between sites with like neighbours, and to about 0.03 electron. In our tests an imbalance of under 0.2 electron followed the gradient poorly.", "At Sr1, Sr2, N1 and N2, a coarser mesh of k-points may change the gradient by up to a quarter, or by 0.04 × 10²¹ V/m² where it is small.", "Where the asymmetry is near 1, Vzz's sign and axis say little.", "The remaining notes are on the crystal's structure and ground state.", "The magnetic order is undecided, since the lowest states are too close to rank with confidence. DFT often gives a metal weak moments that the real one lacks, so this one's may not be real."]}, "run_times": {"this_property": ["r²SCAN single point with electric field gradients, 2 runs (20 atoms, spin-polarised): 91 s (240 k-points) and 2.6 min (576 k-points) on 16 vCPUs (Intel Xeon).", "r²SCAN single point (20 atoms, 240 k-points, spin-polarised): 2.3 min on 16 vCPUs (Intel Xeon).", "Together these used 1.7 vCPU-hours."]}}